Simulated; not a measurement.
{"formula": "Ca2Al2O5", "space_group": "Ima2", "property": "pair of antisites", "of": {"defect": "Al and Ca on each other's sites", "charge": 0}, "method": {"name": "r²SCAN supercell, relaxed in a fixed cell", "program": "dft", "known_error": "It wasn't checked against measurement; in our tests larger cells changed it by up to 0.52 eV, and may change it by more where the two atoms aren't neighbours or leave their sites."}, "notes": ["Two nearby atoms of unlike elements, from among Al and Ca, were exchanged in a supercell of 90 atoms that repeats every 11.0 Å, and all atoms were relaxed in the fixed cell.", "Only the neutral defect was calculated, though in a crystal with a gap a charged one may cost less.", "An element's sites are numbered in the order in which the structure lists them.", "The remaining notes are on the crystal's structure and ground state.", "The measured crystal that matches it was made under high pressure, and may be only metastable at normal pressure.", "The gap in r²SCAN is typically 20 to 30% too narrow, by our tests."], "structure": {"cell": {"a": 14.376, "b": 5.403, "c": 5.227}, "sites": [["Ca", "8c", 0.1073, 0.0245, 0], ["Al", "4a", 0, 0, 0.4937], ["Al", "4b", 0.25, 0.5745, 0.043], ["O", "4b", 0.25, 0.6364, 0.3795], ["O", "8c", 0.0103, 0.7477, 0.2448], ["O", "8c", 0.1412, 0.0561, 0.4794]], "relaxed_in": "r²SCAN", "starting_structure": "a measured one from the Crystallography Open Database"}, "values": {"energy_to_exchange_two_nearby_atoms_eV": 3.37}, "ground_state": {"method": "r²SCAN", "program": "dft", "energy_above_hull_meV_per_atom": 0, "magnetic_order": "none"}, "notes_on_the_results": {"notes": ["The cheapest pair is Al2–Ca (3.19 Å), whose exchange takes 3.37 eV.", "The mean distance to the atoms that were nearest to each site goes from 1.77 to 2.15 Å with Ca on Al2's site (4 O, which end at 2.04 to 2.23 Å) and from 2.42 to 2.24 Å with Al on Ca's site (7 O, which end at 1.83 to 3.12 Å). The distances that shorten by 0.4 Å or more, to under 3.6 Å, are 1 Al–O from 2.56 to 1.83 Å, 2 Al–O from 2.32 to 1.86 Å, 1 Al–Ca from 3.57 to 3.03 Å, 2 Al–O from 2.43 to 1.98 Å, 1 Al–Al from 3.54 to 3.04 Å, 1 Ca–O from 3.94 to 3.28 Å and 7 more, which may include new bonds. In all, 1 Al and 1 O move by 0.8 Å.", "The crystal's gap in r²SCAN is 4.34 eV, and the swap leaves no level deep in it, and no free electrons or holes.", "A learned potential (PET-OMat) gave DFT its first guesses, and found no other low minimum by pushing the atoms around this pair, leaving aside any in which it goes back. Also relaxed: Al1–Ca (3.23 Å) from its first guess, 0.20 eV higher; Al1–Ca (3.23 Å) from a pushed guess, 0.25 eV higher; Al1–Ca (3.01 Å), 0.33 eV higher; Al2–Ca (3.62 Å) from a pushed guess, 0.41 eV higher; Al1–Ca (3.00 Å), 0.44 eV higher; another Al2–Ca (3.19 Å), 0.59 eV higher; Al2–Ca (3.62 Å) from its first guess, 0.64 eV higher; Al1–Ca (3.07 Å), 0.69 eV higher; Al2–Ca (3.54 Å) from a pushed guess, 0.75 eV higher; Al2–Ca (3.54 Å) from its first guess, 0.84 eV higher."]}, "run_times": {"this_property": ["The learned potential PET-OMat, relaxations of a supercell with an antisite pair, 2 runs (90 atoms): 77 s (7 defect positions) and 80 s (1 defect position) on 16 vCPUs.", "r²SCAN relaxation in a fixed cell, 14 runs (90 atoms, 8 k-points): from 92 s (5 steps) to 6.5 min (15 steps) on 16 vCPUs, summing to 52 min.", "r²SCAN single point, 25 runs (90 atoms): from 32 s (16 k-points) to 3.0 min (8 k-points, spin-polarised) on 16 vCPUs, summing to 40 min.", "r²SCAN single point, 5 runs: from 9 s (18 atoms, 40 k-points) to 12 min (90 atoms, 8 k-points, spin-polarised) on 4 vCPUs (Intel Xeon), summing to 27 min.", "Together these used 27 vCPU-hours.", "Its runs, timed or not, include those on the perfect crystal."]}}